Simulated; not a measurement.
{"formula": "TlCdSeCl", "space_group": "P3m1", "property": "effective masses", "method": {"name": "r²SCAN+rVV10 without spin–orbit coupling or phonons, as the bare bands' conductivity masses, averaged over each edge's carriers at 300 K", "program": "The DFT code and BoltzTraP2 26.3.1", "known_error": "In our tests against HSE06 with spin–orbit coupling, r²SCAN's mean masses were 8% off for the electrons of 12 semiconductors and 13% off for the holes of nine, which were mostly too light."}, "notes": ["A carrier's mass is the harmonic mean over directions.", "The distance to the next band is the least at one k-point, among the states within 0.1 eV of the edge.", "Spin–orbit coupling on its heavy atoms can change the masses markedly.", "Coordinates of k are in the reciprocal axes of the conventional cell.", "The remaining notes are on the crystal's structure and ground state.", "Without spin–orbit coupling, the gap in r²SCAN+rVV10 of a halide of Tl or Pb is typically about 10% too narrow.", "With spin–orbit coupling a gap in r²SCAN+rVV10 is usually too narrow, so it needn't be nearer the real one than the gap without."], "values": {"electron_mass_mₑ": 0.24, "electron_masses_by_direction_mₑ": {"in the ab plane": 0.2, "along c": 0.46}, "electron_density_of_states_mass_mₑ": 0.25, "effective_density_of_conduction_states_at_300_K_per_cm3": 3.2e+18, "conduction_bottom_at": "A", "distance_to_the_next_conduction_band_eV": 2.99, "hole_mass_mₑ": 0.89, "hole_masses_by_direction_mₑ": {"in the ab plane": 1.5, "along c": 0.49}, "hole_density_of_states_mass_mₑ": 2.4, "effective_density_of_valence_states_at_300_K_per_cm3": 9.5e+19, "valence_top_at": "near k = (0.04, 0.04, 0.5)", "distance_to_the_next_valence_band_eV": 0.2}, "structure": {"cell": {"a": 4.294, "c": 7.598}, "sites": [["Tl", "1a", 0, 0, 0], ["Cd", "1b", "1/3", "2/3", 0.4261], ["Se", "1c", "2/3", "1/3", 0.3041], ["Cl", "1b", "1/3", "2/3", 0.7601]], "relaxed_in": "r²SCAN+rVV10", "starting_structure": "a calculated one from the Alexandria database"}, "ground_state": {"method": "r²SCAN+rVV10", "program": "dft", "energy_above_hull_meV_per_atom": 74, "magnetic_order": "none"}, "run_times": {"this_property": ["r²SCAN+rVV10 single point with band energies, 7 runs (4 atoms, 81 k-points): from 6 s (bands at 1 k-point) to 22 s (bands at 320 k-points) on 4 vCPUs (Intel Xeon), summing to 1.8 min.", "BoltzTraP2, band interpolation and Boltzmann transport (4 atoms, 4 bands, 541 irreducible k-points): 24 s on 4 vCPUs (AMD EPYC).", "Together these used 8.7 vCPU-minutes."]}}